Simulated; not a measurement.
{"film": "amorphous In–Ti oxide (In:Ti = 5:1)", "defect": "an oxygen vacancy", "series": "Oxygen vacancies in amorphous In–Ti oxide (In:Ti = 5:1), from site to site", "method": "Plane-wave PAW DFT in our DFT code, at the one k-point (¼, ¼, ¼) and at the film's own fixed lattice. r²SCAN found the structures, with the middle of a smooth cutoff at 330 eV in the searches and then at 540 eV. HSE06, DD-PBE0 and HISS are single points at those structures, at 510 eV. DD-PBE0 has 1/ε∞ = 0.24 of exact exchange, by the film's calculated ε∞, and HISS is a double range-separated hybrid. An even number of electrons was relaxed without spin, and then tested for a lower magnetic state in r²SCAN, but in the hybrids' single points only at saddles with a narrow gap, and where Ti has about a fifth or more of r²SCAN's highest filled level. \"HSE06, relaxed\" is no single point, but has each structure converged again in HSE06. At each charge DFT relaxed starting structures about the site, and for a full shell that stayed there a learned potential proposed more. The lowest form at the site was taken, which needn't be the lowest in the cell. Where hops were searched, it then settled, step by step, into any lower minimum that it reaches with its electrons kept, either over less than 0.2 eV or, if that minimum is no hop away, by a way no higher than its lowest hop. Values are for the settled form unless they say otherwise. No search was made for single electrons on one or two Ti ions, which r²SCAN may not hold. A vacancy lies at that O site of the perfect film which is left over when all O are matched to those by the least movement, so it can move while trapped electrons stay on some of the same metals. An ionised one often settles at another site, and its main level then includes that move. Annealing, which wasn't done, would let an ionised one find lower sites and the glass close up further about it, and so raise its levels. Where no other start held two electrons, some moved metals or an O by 1 to 3 Å to make room for them, and how fast such a form arises is unknown. A formation energy has the Fermi level at the conduction edge, counts O from ½O₂ and H from ½H₂ at rest, and has Kumagai and Oba's correction for a charge's images. A level (q/q′) is the Fermi level at which those charges tie. Levels are counted from the same method's conduction edge in the perfect cell, with its atoms at rest, so a negative one is in the gap and a positive one in the band. That edge is at Γ, from a 2×2×2 mesh. Electrons that spread over more than a quarter of the atoms are the band's, and give no value. Atoms' shares and charges, lengths and harmonic wavenumbers are r²SCAN's. A free energy adds the ideal gas and three modes for each atom that comes or goes, and no other change in the film's vibrations or edges. To see whether the glass itself had relaxed, each full shell's form was undone, with any missing O put back in the best of up to 25 holes. A form one hop away wasn't, and may include such a gain. It's the end of one of the lowest few hops, and others may end lower. A metal counts as bonded to O and to H within 2.65 and 2.45 Å for In and 2.55 and 2.3 Å for Ti. A bond to O is broken or made if it passes that by 0.15 Å on both sides. Coordinates are in Å from the O, the vacant site, the H or the middle of two H.", "film's_making": "The film is modelled by 6 cubic and periodic cells of 155 atoms, with no surface and no hydrogen of their own. They're fully oxidised (In at +3, Ti at +4), so no cation dopes them, and they have no carriers. A learned potential cooled each from a melt, at 30 K/ps from 1,900 to 700 K, at no pressure. Its cations began mixed at random, and cells so small can't show whether they would separate. 1 more of this film's cells was dropped for beginning to crystallise. r²SCAN relaxed the cells to zero pressure, though a cube keeps a shear stress, mostly of 1 to 2 GPa, and aged them: it put a vacancy (neutral, and +2) or a proton at each O, or a hydride beside each metal atom, relaxed, undid that and relaxed again, and kept forms that were over 0.04 eV lower with no O–O or metal–metal bond. A wider search can still find lower ones. A sputtered or ALD film isn't made so, and its structure may differ.", "known_errors": "A random sample of defects was repeated, across some tens of amorphous oxides of In or Sn with various other cations. At the same structures, 34 r²SCAN levels differed in VASP by 0.03 eV, and 70 formation energies by 0.05 (root mean squares; 2 and 4% of the gap). From each method's conduction edge, 136 levels lay on average 0.53 eV higher in r²SCAN than in the RPA with G₀W₀'s edge, and 0.38 higher in HSE06 (20 and 14% of G₀W₀'s gap). DD-PBE0's and HISS's differed from the RPA's by 2 and 4% of it (root mean squares), though their gaps are 19 and 23% wider. None of those was a one-electron level, or that of a hydroxyl's own search. The following tests are of the same methods in amorphous In–Ga–Zn oxides, and not in this film. At 34 sites r²SCAN's search was repeated with twice the effort and another seed. Of their 60 forms, 49 kept their energy within 0.05 eV. Seven came out lower, by up to 0.4 eV (about 30% of r²SCAN's gap), and four higher, by up to 0.75. Forms in five compositions were relaxed again in cells eight times as large, in r²SCAN at the lower cutoff and with no new search. Some bare vacancies then gave their electrons to the band, and fell by 0.4 to 1.5 eV (30% of r²SCAN's gap or more), so the small cell can hold forms that a film wouldn't. They were all three neutral ones whose filled level lay within 0.3 eV of the conduction edge, three of 13 from there to 0.7, and seven of nine at +1 within 0.6, but none of 13 deeper forms. With electrons kept at the defect, 39 levels moved by 0.05 eV (root mean square; 4% of that gap), and 81 formation energies by 0.06, but 20 others, in which more than five atoms move over 0.5 Å, by 0.18 (15%). Where the ionised vacancy barely stays at its site, how far it settles depends on the search. ", "lab_check": "Nothing that this method gives for defects in this film has been checked against measurements. Against six measured amorphous oxides with Sn or Mg, HSE06's gaps were on average 31% too narrow, and HISS's and DD-PBE0's 12 and 15% off (root mean squares). What follows is of the same method in oxides of In, Ga and Zn alone. We found no measured thermodynamic level or formation energy of this defect in an amorphous film, so those and their trends with composition are unchecked. In crystalline ZnO, each method makes the vacancy deep, with no stable +1 charge, as is observed. Its filled level's depth there was 32% (1.0 eV) less than its absorption peak's energy in HSE06, which misses our bar of 0.8 eV, and 9 to 11% less in DD-PBE0 and HISS. With no bar set, 53 neutral vacancies' filled levels in amorphous InGaZnO₄ were compared with the mean optical depths of states in two sorts of transistor, which were put down to vacancies only by comparison with DFT. On average HSE06's were 17 and 31% too shallow, DD-PBE0's 36 and 13% too deep, and HISS's within 15%. HSE06's gap of amorphous InGaZnO₄ is 21% under measured ones, and DD-PBE0's and HISS's are 8 to 9% over.", "cell": {"atoms": "In50 Ti10 O95", "side_Å": 12.61, "film's_density_g/cm³": 6.37}, "site": "cell 5, site 77 (In2Ti2), an O that was chosen at random, apart from its cell's others", "that_O_in_the_perfect_film": {"its_metals_(and_how_many_O_each_has)": "Ti at 1.94 Å (5 O), In at 2.15 Å (5 O), In at 2.20 Å (6 O), Ti at 2.42 Å (5 O)", "Bader_charge_e": -1.29, "electron's_potential_energy_over_the_mean_at_O_eV": -0.07, "atoms_within_3.5_Å_xyz": "O 0.00 0.00 0.00; Ti 1.88 -0.13 -0.47; In -0.49 2.02 0.52; In -1.25 -1.74 0.53; Ti -0.80 -0.09 -2.28; O -1.38 1.59 -1.51; O 0.98 0.11 -2.44; O -1.21 -1.80 -1.62; O 2.42 -0.24 1.28; O 0.49 -2.99 0.28; O -0.02 1.62 2.62; O -1.48 -1.03 2.52; O 1.51 2.75 0.62; O 2.56 -1.75 -1.00; O 2.99 1.22 -1.08; O -3.30 -0.80 0.36"}, "cell's_gap_eV": {"r²SCAN": 1.74, "HSE06": 2.69, "DD-PBE0": 3.3, "HISS": 3.6, "HSE06, relaxed": 2.76}, "calculated_static_permittivity_in_the_correction": 18.1, "charges": [{"charge": "+2", "starting_structures": "24, of which 14 went to another place or bonding", "has_settled_at_another_O_site": {"its_metals_(and_how_many_O_each_has)": "In at 2.13 Å (5 O), In at 2.17 Å (6 O), In at 2.18 Å (6 O)", "Bader_charge_e": -1.3, "electron's_potential_energy_over_the_mean_at_O_eV": 0.56}, "from_the_chosen_site_Å": 3.2, "film's_change": {"furthest_move": "O by 3.15 Å", "move_over_0.5_Å": "4 O, 1 In and 1 Ti", "bonds_broken": "5 In–O", "bonds_made": "4 In–O and 3 Ti–O"}, "atoms_within_3.5_Å_xyz": "O 1.27 -1.07 -1.47; In 1.53 1.31 -1.51; In 0.96 -1.09 2.07; O -1.29 -1.01 1.96; O 1.07 2.41 0.29; O 1.16 0.95 2.39; In -2.65 -1.13 0.22; O -2.73 0.98 0.16; Ti 0.32 -2.71 -1.05; O 0.99 -2.74 0.71; O -1.46 -2.71 -0.61; O -0.08 2.24 -2.34; Ti 0.20 2.81 1.82; O 3.30 0.77 -0.45", "formation_energy_eV": {"r²SCAN": 2.18, "HSE06": 2.32, "DD-PBE0": 2.89, "HISS": 3.29, "HSE06, relaxed": 2.41}, "of_which_the_images'_correction_in_r²SCAN_eV": 0.25, "formation_energy_at_the_chosen_site,_before_it_settles_eV": {"r²SCAN": 4.74, "HSE06": 4.88, "DD-PBE0": 5.45, "HISS": 5.96, "HSE06, relaxed": 4.93}}, {"charge": "+1", "starting_structures": "3, of which 2 gave electrons to the conduction band", "trapped_electrons": {"of_the_highest_filled_level": "In with 3 O has 42% (and gains 0.56 e)"}, "film's_change": {"furthest_move": "O by 1.19 Å", "move_over_0.5_Å": "5 O, 1 In and 1 Ti", "bonds_broken": "6 In–O", "bonds_made": "1 In–O"}, "trapped_electrons'_Kohn–Sham_level_eV": {"r²SCAN": -0.49, "HSE06": -0.92, "DD-PBE0": -1.53, "HISS": -1.46, "HSE06, relaxed": -0.89}, "formation_energy_eV": {"r²SCAN": 4.07, "HSE06": 4.0, "DD-PBE0": 4.29, "HISS": 4.69, "HSE06, relaxed": 4.0}, "of_which_the_images'_correction_in_r²SCAN_eV": 0.05}, {"charge": "0", "starting_structures": "35, of which 9 gave electrons to the conduction band", "trapped_electrons": {"of_the_highest_filled_level": "In with 3 O has 37% (and gains 1.01 e), Ti with 4 O has 10% (and gains 0.11 e)", "closest_of_those_metals": "In–Ti at 3.11 Å, against 3.35 in the perfect film"}, "film's_change": {"furthest_move": "O by 1.08 Å", "move_over_0.5_Å": "4 O, 1 Ti and 1 In", "bonds_broken": "4 In–O", "bonds_made": "1 In–O and 1 Ti–O"}, "atoms_within_3.5_Å_xyz": "Ti 1.86 0.03 -0.53; In -0.27 2.04 0.51; O 2.04 -0.14 1.30; O 0.92 0.23 -2.27; O -1.36 -0.86 2.00; In -1.64 -2.07 0.30; O -1.07 -1.90 -1.74; Ti -0.75 -0.38 -2.80; O 0.36 -3.01 0.25; O -1.80 1.01 -2.34; O 2.48 -1.66 -0.96; O 0.03 1.68 2.68; O 2.98 1.37 -0.95; In 0.07 -0.34 3.40", "trapped_electrons'_Kohn–Sham_level_eV": {"r²SCAN": -0.48, "HSE06": -0.95, "DD-PBE0": -1.55, "HISS": -1.42, "HSE06, relaxed": -1.01}, "formation_energy_eV": {"r²SCAN": 4.14, "HSE06": 3.88, "DD-PBE0": 3.88, "HISS": 4.25, "HSE06, relaxed": 3.85}}], "level_(+2/0)_from_the_conduction_edge_eV": {"r²SCAN": 0.98, "HSE06": 0.78, "DD-PBE0": 0.5, "HISS": 0.48, "HSE06, relaxed": 0.72}, "stable_charge_at_the_conduction_edge,_before_any_hop": {"r²SCAN": "+2", "HSE06": "+2", "DD-PBE0": "+2", "HISS": "+2", "HSE06, relaxed": "+2"}, "those_methods_agree_on_it": true, "levels_with_every_charge_at_the_chosen_site_eV": {"(+2/0)": {"r²SCAN": -0.3, "HSE06": -0.5, "DD-PBE0": -0.79, "HISS": -0.86, "HSE06, relaxed": -0.54}, "(+2/+1)": {"r²SCAN": -0.67, "HSE06": -0.88, "DD-PBE0": -1.16, "HISS": -1.27, "HSE06, relaxed": -0.94}, "(+1/0)": {"r²SCAN": 0.07, "HSE06": -0.12, "DD-PBE0": -0.41, "HISS": -0.44, "HSE06, relaxed": -0.14}}, "correlation_energy_U_there,_the_second_electron's_level_less_the_first's_eV": {"r²SCAN": 0.74, "HSE06": 0.76, "DD-PBE0": 0.75, "HISS": 0.84, "HSE06, relaxed": 0.79}, "notes": ["At charge +1, in r²SCAN, the highest filled level lies over the conduction edge or within 0.6 eV of it, so in a larger cell the band may take its electrons.", "At charge 0, r²SCAN's search found a way under 0.2 eV high on which it gives electrons to the conduction band."], "note_on_the_runs": "A run of rough relaxations has up to four, with the time of all and the steps of the longest.", "run_times": ["rough r²SCAN relaxations of a search, in our DFT code, 41 runs (154 to 155 atoms): 64 to 2,420 s each on 4 vCPUs (AMD EPYC, Intel Xeon).", "relaxations with a learned potential, and not DFT, 2 runs (154 atoms): 8 s each on one shared H100.", "r²SCAN relaxation and single point, in our DFT code, 5 runs (154 to 155 atoms): 293 to 521 s each on 8 vCPUs (AMD EPYC, Intel Xeon).", "single points in HSE06, DD-PBE0, HISS, with the search for lower states, in our DFT code, 4 runs (154 atoms): 40 to 75 s each on one H100.", "HSE06 relaxation and single point, in our DFT code, 4 runs (154 atoms): 23 to 38 s each on one H100.", "the molecule O₂ in each method, in our DFT code (2 atoms): 331 s on 8 vCPUs (AMD EPYC 9755).", "r²SCAN force constants by finite differences, in our DFT code (155 atoms): 203 s on 8 vCPUs (AMD EPYC).", "single points in HSE06, DD-PBE0, HISS, with the search for lower states, in our DFT code (155 atoms): 1,399 s on 16 vCPUs (Intel Xeon).", "HSE06 relaxation and single point, in our DFT code (155 atoms): 822 s on 16 vCPUs (Intel Xeon).", "single points in r²SCAN, HSE06, DD-PBE0, HISS, with the search for lower states, in our DFT code (155 atoms): 158 s on one H100.", "single points in HSE06, with the search for lower states, in our DFT code (155 atoms): 47 s on one H100."]}